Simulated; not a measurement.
{"formula": "Ag2Ga2SeS3", "space_group": "C2", "property": "spin–orbit splittings at the band edges", "method": {"name": "r²SCAN with spin–orbit coupling", "program": "dft", "known_error": "In our tests on 11 semiconductors with no atom heavier than tellurium, r²SCAN's split-off energies were typically 5% under the measured ones (in Carrier and Wei, arXiv:cond-mat/0403409), while its gaps are usually too narrow, and its spin splittings have had only one test against measurement (Sakano et al., arXiv:1205.3005)."}, "notes": ["The bands, and so the gap, were made self-consistent with spin–orbit coupling, with no atom moved.", "Coordinates of k are in the reciprocal axes of the conventional cell.", "The remaining notes are on the crystal's structure and ground state.", "r²SCAN puts Cu's and Ag's filled d levels too high, so such a compound's gap is typically 0.6 to 1.1 eV too narrow, and can close."], "structure": {"cell": {"a": 11.988, "b": 5.764, "c": 5.876, "beta": 118.56}, "sites": [["Ag", "4c", 0.1349, 0, 0.871], ["Ga", "4c", 0.1261, 0.4826, 0.3805], ["Se", "2a", 0, 0.7102, 0], ["S", "2b", 0, 0.2735, 0.5], ["S", "4c", 0.2489, 0.2325, 0.2919]], "relaxed_in": "r²SCAN", "starting_structure": "a calculated one from the Materials Project"}, "values": {"r²SCAN_gap_without_the_coupling_eV": 1.39, "r²SCAN_gap_with_the_coupling_eV": 1.38, "valence_top_at": "near k = (0.02, 0, −0.02)", "conduction_bottom_at": "Γ", "valence_spin_splitting_meV": 4, "valence_spin_splitting_coefficient_α_eV_Å": 0.13, "conduction_spin_splitting_meV": 0, "conduction_spin_splitting_coefficient_α_eV_Å": 0.11}, "ground_state": {"method": "r²SCAN", "program": "dft", "energy_above_hull_meV_per_atom": 3, "magnetic_order": "none"}, "notes_on_the_results": {"notes": ["Without the coupling, neither edge is a threefold level that lies clear of the other bands, so no split-off energy is given.", "Spins at the valence edge: the band's two branches lie 3.7 meV apart. The edge lies 0.017 Å⁻¹ from Γ, where time reversal makes them meet, and 1.1 meV higher than the band there. Near Γ they part by 2αk, with a linear coefficient α of 0.13 eV Å roughly along [1 0 3], 0.10 along [0 1 0], and next to nothing at right angles to both. The spins point towards the point or away from it, in a radial pattern, one way where k lies roughly along [1 0 3] and the other way where it lies across that. Their component along any one axis makes up at most 61% of their squared length, with each direction of k weighted by its splitting squared.", "Spins at the conduction edge: the band's two branches lie within 1 meV of each other. Near Γ they part by 2αk, with a linear coefficient α of 0.11 eV Å roughly along [1 0 3] and 0.05 across it. The spins mix Rashba's pattern with Dresselhaus's. Their component along any one axis makes up at most 70% of their squared length, with each direction of k weighted by its splitting squared."]}, "run_times": {"this_property": ["r²SCAN+SOC single point with band energies (8 atoms, 60 k-points, with a search for the band edges): 78 s on 16 vCPUs (AMD EPYC)."]}}